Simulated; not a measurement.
{"series": "interstitial O in a stack of Al₂O₃ on 4H-SiC(0001), by its depth at interface 2, the C face, (000-1), of 4H-SiC under Al₂O₃", "what_changes": "its depth, and with it the local bonds and strain, and the potential of any built-in field, which in a glass is an accident of this small cell", "about": "These values are gathered from the members' own records, and the series may have further members that aren't given here. A pair of members is compared in the methods that have both. The methods disagree on it if two put it in opposite orders, each by more than any stated margin, and it's otherwise too close to tell if one is within that margin. Signs are counted likewise. A percentage is null where the mean size is within the margin. Agreement between methods doesn't show that they're right.", "quantities": [{"quantity": "the formation energy of charge 0, in eV, with atoms exchanged with their elements", "methods_and_checks": ["Plane-wave PAW DFT, with waves that fade out about a cutoff of 510 eV and end at 561, the one k-point (¼, ¼, ¼) and 0.01 eV of Gaussian smearing. The meta-GGA r²SCAN and the screened hybrid HSE06 each relaxed all the atoms, at a fixed lattice. Each cell is a periodic stack of 200 to 350 atoms or so, and a charge's images are corrected for in a model of layered dielectrics. Each charge has the lowest form that a search found near that site with the charge kept at the defect. Where a level lies outside the stack's gap, one of its charges is only metastable, and may lie several eV over a form that gives its carrier to the bands. A layer's band edges are calculated apart, in the same functional on a k-mesh, and lined up by the potential at its inner atoms. They are the bulk material's, and lack a thin layer's confinement, though a monolayer's are those of the lone sheet. A crystal's have r²SCAN's shift from spin–orbit coupling, which nothing else has, and a glass's lie in the tails of its bands. Against 10 measured levels of dangling bonds at Si and SiC under SiO₂, HSE06 was 0.58 eV off on average (28% of the gap). That failed our check, as it did no better between like cases than predicting no change. On Si its +1/0 levels were on average 0.31 eV too low (28%), and its 0/−1 levels 0.13 eV too high (12%). On SiC those of a C adatom over a second-layer C, which may not be the measured centre, were 2.01 eV too high (62%). On the hollow site, which was tried afterwards, its +1/0 level was 0.43 eV too low (13%), and its 0/−1 level 0.92 eV too high (28%). Against 46 measured levels of main-group defects in bulk crystals, placed in the middle of such stacks' channels, HSE06 gave a value for 43, and was 0.13 eV off on average (7% of the gap). That missed our marks, but beat predicting no change between like cases. Against 24 measured levels of transition metals placed likewise, HSE06 was 0.18 eV off on average (13% of the gap). That passed our check. Against 9 measured levels in insulators, which are less surely assigned, HSE06 gave a value for 7, and was 0.54 eV off on average (8% of the insulator's calculated gap), mostly too low. That missed our marks, but beat predicting no change between like cases. Against 36 measured valence offsets at insulators, HSE06 was 0.73 eV off on average (36% of their size), mostly too low. That missed our marks, but beat predicting no change between like cases. HSE06's isotropic hyperfine couplings were a median of 22% from 9 measured ones. That missed our marks, but beat predicting no change between like cases. On Al₂O₃ on 4H-SiC(0001): The disorder of so small a cell leaves a built-in field of about 0.9 V/nm in the film, in HSE06, which shifts its levels with depth."], "members": [{"member": "5.2 Å into the amorphous Al₂O₃ from interface 2, the C face, (000-1), of 4H-SiC under Al₂O₃ (started beside O250)", "note": "In HSE06's charge 0 the added atom has pushed one of the stack's own over 2 Å away. The place given is the added atom's, and the trap may lie several Å from it. ", "HSE06": 0.53, "HISS": 0.35, "r²SCAN": 0.5}, {"member": "0.5 Å into the amorphous Al₂O₃ from interface 2, the C face, (000-1), of 4H-SiC under Al₂O₃ (started beside O178)", "note": "In HSE06 these atoms have left their sites in the clean stack, by up to 1.8 Å: in charge 0, O178; in charge −2, O282. The energies and levels of such a charge include that rearrangement. In HSE06's charge 0 and −2 the added atom has displaced one of the stack's own, which leaves O178 or O282 as the interstitial. A cell of twice the area moves HSE06's energy of charge 0 by +0.19 eV, so the values aren't converged to better than that. "}, {"member": "0.4 Å into the amorphous Al₂O₃ from interface 2, the C face, (000-1), of 4H-SiC under Al₂O₃ (started beside O166)", "note": "In HSE06's charge −1 and −2 the stack has rebonded well beyond the defect, and an atom over 5 Å away has moved by over 1 Å. Its energy and levels include that rearrangement. In HSE06's charge −1 and −2 one of the interface's own C–O bonds has broken (C2–O167), which takes up to two electrons. A level that breaks it may be the stack's own, and not the defect's. In a cell of twice the area, charge −1 and −2 relaxed to other bonds, which is part of its change there. "}, {"member": "0.4 Å into the amorphous Al₂O₃ from interface 2, the C face, (000-1), of 4H-SiC under Al₂O₃ (started beside C7)", "note": "In HSE06 these atoms have left their sites in the clean stack, by up to 2.1 Å: in charge +2 and +1, C7; in charge −2, O282. The energies and levels of such a charge include that rearrangement. In HSE06's charge +2, +1 and −2 the added atom has pushed one of the stack's own over 2 Å away. The place given is the added atom's, and the trap may lie several Å from it.", "HSE06": -1.34, "HISS": -1.64, "r²SCAN": -1.41}, {"member": "0.4 Å into the amorphous Al₂O₃ from interface 2, the C face, (000-1), of 4H-SiC under Al₂O₃ (started beside C38)", "HSE06": -1.34, "HISS": -1.64, "r²SCAN": -1.41}, {"member": "5.0 Å into the 4H-SiC from interface 2, the C face, (000-1), of 4H-SiC under Al₂O₃ (started beside C69)", "HSE06": 0.68, "HISS": 0.53, "r²SCAN": 0.61}]}, {"quantity": "the level 0/−1, in eV over the valence edge of 4H-SiC", "methods_and_checks": ["Plane-wave PAW DFT, with waves that fade out about a cutoff of 510 eV and end at 561, the one k-point (¼, ¼, ¼) and 0.01 eV of Gaussian smearing. The meta-GGA r²SCAN and the screened hybrid HSE06 each relaxed all the atoms, at a fixed lattice. Each cell is a periodic stack of 200 to 350 atoms or so, and a charge's images are corrected for in a model of layered dielectrics. Each charge has the lowest form that a search found near that site with the charge kept at the defect. Where a level lies outside the stack's gap, one of its charges is only metastable, and may lie several eV over a form that gives its carrier to the bands. A layer's band edges are calculated apart, in the same functional on a k-mesh, and lined up by the potential at its inner atoms. They are the bulk material's, and lack a thin layer's confinement, though a monolayer's are those of the lone sheet. A crystal's have r²SCAN's shift from spin–orbit coupling, which nothing else has, and a glass's lie in the tails of its bands. Against 10 measured levels of dangling bonds at Si and SiC under SiO₂, HSE06 was 0.58 eV off on average (28% of the gap). That failed our check, as it did no better between like cases than predicting no change. On Si its +1/0 levels were on average 0.31 eV too low (28%), and its 0/−1 levels 0.13 eV too high (12%). On SiC those of a C adatom over a second-layer C, which may not be the measured centre, were 2.01 eV too high (62%). On the hollow site, which was tried afterwards, its +1/0 level was 0.43 eV too low (13%), and its 0/−1 level 0.92 eV too high (28%). Against 46 measured levels of main-group defects in bulk crystals, placed in the middle of such stacks' channels, HSE06 gave a value for 43, and was 0.13 eV off on average (7% of the gap). That missed our marks, but beat predicting no change between like cases. Against 24 measured levels of transition metals placed likewise, HSE06 was 0.18 eV off on average (13% of the gap). That passed our check. Against 9 measured levels in insulators, which are less surely assigned, HSE06 gave a value for 7, and was 0.54 eV off on average (8% of the insulator's calculated gap), mostly too low. That missed our marks, but beat predicting no change between like cases. Against 36 measured valence offsets at insulators, HSE06 was 0.73 eV off on average (36% of their size), mostly too low. That missed our marks, but beat predicting no change between like cases. HSE06's isotropic hyperfine couplings were a median of 22% from 9 measured ones. That missed our marks, but beat predicting no change between like cases. On Al₂O₃ on 4H-SiC(0001): The disorder of so small a cell leaves a built-in field of about 0.9 V/nm in the film, in HSE06, which shifts its levels with depth."], "members": [{"member": "in charge 0, 5.2 Å into the amorphous Al₂O₃ from interface 2, the C face, (000-1), of 4H-SiC under Al₂O₃; in charge −1, 4.4 Å into the amorphous Al₂O₃ from interface 2, the C face, (000-1), of 4H-SiC under Al₂O₃ (started beside O250)", "note": "In HSE06 these two charges are never the lowest together. In HSE06's charge 0 the added atom has pushed one of the stack's own over 2 Å away. The place given is the added atom's, and the trap may lie several Å from it. ", "HSE06": 0.92, "HISS": 1.45, "TASK": -0.29, "r²SCAN": 0.15}, {"member": "in charge 0, 0.4 Å into the amorphous Al₂O₃ from interface 2, the C face, (000-1), of 4H-SiC under Al₂O₃; in charge −1, 0.4 Å into the amorphous Al₂O₃ from interface 2, the C face, (000-1), of 4H-SiC under Al₂O₃ (started beside O166)", "note": "In HSE06 these two charges are never the lowest together. In HSE06's charge −1 and −2 the stack has rebonded well beyond the defect, and an atom over 5 Å away has moved by over 1 Å. Its energy and levels include that rearrangement. In HSE06's charge −1 and −2 one of the interface's own C–O bonds has broken (C2–O167), which takes up to two electrons. A level that breaks it may be the stack's own, and not the defect's. In a cell of twice the area, charge −1 and −2 relaxed to other bonds, which is part of its change there. ", "HSE06": 1.74, "HISS": 2.45, "TASK": 0.87, "r²SCAN": 0.89}], "agreement": {"margin": 0.05, "HISS against HSE06": {"on_each_member's_sign": {"agree": 2, "disagree": 0}, "on_each_pair's_order": {"agree": 1, "disagree": 0}, "mean_difference": 0.62, "mean_absolute_difference_as_percent_of_the_mean_size": 46.6, "mean_absolute_difference_in_changes_between_members_as_percent_of_their_mean_size": 22.0}, "TASK against HSE06": {"on_each_member's_sign": {"agree": 1, "disagree": 1}, "on_each_pair's_order": {"agree": 1, "disagree": 0}, "mean_difference": -1.04, "mean_absolute_difference_as_percent_of_the_mean_size": 78.2, "mean_absolute_difference_in_changes_between_members_as_percent_of_their_mean_size": 41.5}, "r²SCAN against HSE06": {"on_each_member's_sign": {"agree": 2, "disagree": 0}, "on_each_pair's_order": {"agree": 1, "disagree": 0}, "mean_difference": -0.81, "mean_absolute_difference_as_percent_of_the_mean_size": 60.9, "mean_absolute_difference_in_changes_between_members_as_percent_of_their_mean_size": 9.8}}}, {"quantity": "the formation energy of charge −2, in eV, with atoms exchanged with their elements and the Fermi level at the valence edge of 4H-SiC", "methods_and_checks": ["Plane-wave PAW DFT, with waves that fade out about a cutoff of 510 eV and end at 561, the one k-point (¼, ¼, ¼) and 0.01 eV of Gaussian smearing. The meta-GGA r²SCAN and the screened hybrid HSE06 each relaxed all the atoms, at a fixed lattice. Each cell is a periodic stack of 200 to 350 atoms or so, and a charge's images are corrected for in a model of layered dielectrics. Each charge has the lowest form that a search found near that site with the charge kept at the defect. Where a level lies outside the stack's gap, one of its charges is only metastable, and may lie several eV over a form that gives its carrier to the bands. A layer's band edges are calculated apart, in the same functional on a k-mesh, and lined up by the potential at its inner atoms. They are the bulk material's, and lack a thin layer's confinement, though a monolayer's are those of the lone sheet. A crystal's have r²SCAN's shift from spin–orbit coupling, which nothing else has, and a glass's lie in the tails of its bands. Against 10 measured levels of dangling bonds at Si and SiC under SiO₂, HSE06 was 0.58 eV off on average (28% of the gap). That failed our check, as it did no better between like cases than predicting no change. On Si its +1/0 levels were on average 0.31 eV too low (28%), and its 0/−1 levels 0.13 eV too high (12%). On SiC those of a C adatom over a second-layer C, which may not be the measured centre, were 2.01 eV too high (62%). On the hollow site, which was tried afterwards, its +1/0 level was 0.43 eV too low (13%), and its 0/−1 level 0.92 eV too high (28%). Against 46 measured levels of main-group defects in bulk crystals, placed in the middle of such stacks' channels, HSE06 gave a value for 43, and was 0.13 eV off on average (7% of the gap). That missed our marks, but beat predicting no change between like cases. Against 24 measured levels of transition metals placed likewise, HSE06 was 0.18 eV off on average (13% of the gap). That passed our check. Against 9 measured levels in insulators, which are less surely assigned, HSE06 gave a value for 7, and was 0.54 eV off on average (8% of the insulator's calculated gap), mostly too low. That missed our marks, but beat predicting no change between like cases. Against 36 measured valence offsets at insulators, HSE06 was 0.73 eV off on average (36% of their size), mostly too low. That missed our marks, but beat predicting no change between like cases. HSE06's isotropic hyperfine couplings were a median of 22% from 9 measured ones. That missed our marks, but beat predicting no change between like cases. On Al₂O₃ on 4H-SiC(0001): The disorder of so small a cell leaves a built-in field of about 0.9 V/nm in the film, in HSE06, which shifts its levels with depth."], "members": [{"member": "4.6 Å into the amorphous Al₂O₃ from interface 2, the C face, (000-1), of 4H-SiC under Al₂O₃ (started beside O178)", "note": "In HSE06 these atoms have left their sites in the clean stack, by up to 1.8 Å: in charge 0, O178; in charge −2, O282. The energies and levels of such a charge include that rearrangement. In HSE06's charge 0 and −2 the added atom has displaced one of the stack's own, which leaves O178 or O282 as the interstitial. A cell of twice the area moves HSE06's energy of charge 0 by +0.19 eV, so the values aren't converged to better than that. ", "HSE06": 0.23, "HISS": 0.66, "r²SCAN": -0.85}, {"member": "4.6 Å into the amorphous Al₂O₃ from interface 2, the C face, (000-1), of 4H-SiC under Al₂O₃ (started beside O206)", "HSE06": 0.18, "HISS": 0.61, "r²SCAN": -0.89}, {"member": "2.3 Å into the amorphous Al₂O₃ from interface 2, the C face, (000-1), of 4H-SiC under Al₂O₃ (started beside O250)", "note": "In HSE06's charge 0 the added atom has pushed one of the stack's own over 2 Å away. The place given is the added atom's, and the trap may lie several Å from it. ", "r²SCAN": -0.02}, {"member": "0.4 Å into the amorphous Al₂O₃ from interface 2, the C face, (000-1), of 4H-SiC under Al₂O₃ (started beside O166)", "note": "In HSE06's charge −1 and −2 the stack has rebonded well beyond the defect, and an atom over 5 Å away has moved by over 1 Å. Its energy and levels include that rearrangement. In HSE06's charge −1 and −2 one of the interface's own C–O bonds has broken (C2–O167), which takes up to two electrons. A level that breaks it may be the stack's own, and not the defect's. In a cell of twice the area, charge −1 and −2 relaxed to other bonds, which is part of its change there. ", "HSE06": 0.1, "HISS": 0.5}, {"member": "0.4 Å into the amorphous Al₂O₃ from interface 2, the C face, (000-1), of 4H-SiC under Al₂O₃ (started beside C7)", "note": "In HSE06 these atoms have left their sites in the clean stack, by up to 2.1 Å: in charge +2 and +1, C7; in charge −2, O282. The energies and levels of such a charge include that rearrangement. In HSE06's charge +2, +1 and −2 the added atom has pushed one of the stack's own over 2 Å away. The place given is the added atom's, and the trap may lie several Å from it.", "HSE06": 0.24, "r²SCAN": -0.84}, {"member": "4.5 Å into the 4H-SiC from interface 2, the C face, (000-1), of 4H-SiC under Al₂O₃ (started beside C69)", "HSE06": 6.19, "HISS": 6.85, "r²SCAN": 5.19}]}, {"quantity": "the formation energy of charge −1, in eV, with atoms exchanged with their elements and the Fermi level at the valence edge of 4H-SiC", "methods_and_checks": ["Plane-wave PAW DFT, with waves that fade out about a cutoff of 510 eV and end at 561, the one k-point (¼, ¼, ¼) and 0.01 eV of Gaussian smearing. The meta-GGA r²SCAN and the screened hybrid HSE06 each relaxed all the atoms, at a fixed lattice. Each cell is a periodic stack of 200 to 350 atoms or so, and a charge's images are corrected for in a model of layered dielectrics. Each charge has the lowest form that a search found near that site with the charge kept at the defect. Where a level lies outside the stack's gap, one of its charges is only metastable, and may lie several eV over a form that gives its carrier to the bands. A layer's band edges are calculated apart, in the same functional on a k-mesh, and lined up by the potential at its inner atoms. They are the bulk material's, and lack a thin layer's confinement, though a monolayer's are those of the lone sheet. A crystal's have r²SCAN's shift from spin–orbit coupling, which nothing else has, and a glass's lie in the tails of its bands. Against 10 measured levels of dangling bonds at Si and SiC under SiO₂, HSE06 was 0.58 eV off on average (28% of the gap). That failed our check, as it did no better between like cases than predicting no change. On Si its +1/0 levels were on average 0.31 eV too low (28%), and its 0/−1 levels 0.13 eV too high (12%). On SiC those of a C adatom over a second-layer C, which may not be the measured centre, were 2.01 eV too high (62%). On the hollow site, which was tried afterwards, its +1/0 level was 0.43 eV too low (13%), and its 0/−1 level 0.92 eV too high (28%). Against 46 measured levels of main-group defects in bulk crystals, placed in the middle of such stacks' channels, HSE06 gave a value for 43, and was 0.13 eV off on average (7% of the gap). That missed our marks, but beat predicting no change between like cases. Against 24 measured levels of transition metals placed likewise, HSE06 was 0.18 eV off on average (13% of the gap). That passed our check. Against 9 measured levels in insulators, which are less surely assigned, HSE06 gave a value for 7, and was 0.54 eV off on average (8% of the insulator's calculated gap), mostly too low. That missed our marks, but beat predicting no change between like cases. Against 36 measured valence offsets at insulators, HSE06 was 0.73 eV off on average (36% of their size), mostly too low. That missed our marks, but beat predicting no change between like cases. HSE06's isotropic hyperfine couplings were a median of 22% from 9 measured ones. That missed our marks, but beat predicting no change between like cases. On Al₂O₃ on 4H-SiC(0001): The disorder of so small a cell leaves a built-in field of about 0.9 V/nm in the film, in HSE06, which shifts its levels with depth."], "members": [{"member": "4.4 Å into the amorphous Al₂O₃ from interface 2, the C face, (000-1), of 4H-SiC under Al₂O₃ (started beside O250)", "note": "In HSE06's charge 0 the added atom has pushed one of the stack's own over 2 Å away. The place given is the added atom's, and the trap may lie several Å from it. ", "HSE06": 1.45, "HISS": 1.8, "r²SCAN": 0.65}, {"member": "0.4 Å into the amorphous Al₂O₃ from interface 2, the C face, (000-1), of 4H-SiC under Al₂O₃ (started beside O166)", "note": "In HSE06's charge −1 and −2 the stack has rebonded well beyond the defect, and an atom over 5 Å away has moved by over 1 Å. Its energy and levels include that rearrangement. In HSE06's charge −1 and −2 one of the interface's own C–O bonds has broken (C2–O167), which takes up to two electrons. A level that breaks it may be the stack's own, and not the defect's. In a cell of twice the area, charge −1 and −2 relaxed to other bonds, which is part of its change there. ", "HISS": 0.04}]}, {"quantity": "the level 0/−2, in eV over the valence edge of 4H-SiC", "methods_and_checks": ["Plane-wave PAW DFT, with waves that fade out about a cutoff of 510 eV and end at 561, the one k-point (¼, ¼, ¼) and 0.01 eV of Gaussian smearing. The meta-GGA r²SCAN and the screened hybrid HSE06 each relaxed all the atoms, at a fixed lattice. Each cell is a periodic stack of 200 to 350 atoms or so, and a charge's images are corrected for in a model of layered dielectrics. Each charge has the lowest form that a search found near that site with the charge kept at the defect. Where a level lies outside the stack's gap, one of its charges is only metastable, and may lie several eV over a form that gives its carrier to the bands. A layer's band edges are calculated apart, in the same functional on a k-mesh, and lined up by the potential at its inner atoms. They are the bulk material's, and lack a thin layer's confinement, though a monolayer's are those of the lone sheet. A crystal's have r²SCAN's shift from spin–orbit coupling, which nothing else has, and a glass's lie in the tails of its bands. Against 10 measured levels of dangling bonds at Si and SiC under SiO₂, HSE06 was 0.58 eV off on average (28% of the gap). That failed our check, as it did no better between like cases than predicting no change. On Si its +1/0 levels were on average 0.31 eV too low (28%), and its 0/−1 levels 0.13 eV too high (12%). On SiC those of a C adatom over a second-layer C, which may not be the measured centre, were 2.01 eV too high (62%). On the hollow site, which was tried afterwards, its +1/0 level was 0.43 eV too low (13%), and its 0/−1 level 0.92 eV too high (28%). Against 46 measured levels of main-group defects in bulk crystals, placed in the middle of such stacks' channels, HSE06 gave a value for 43, and was 0.13 eV off on average (7% of the gap). That missed our marks, but beat predicting no change between like cases. Against 24 measured levels of transition metals placed likewise, HSE06 was 0.18 eV off on average (13% of the gap). That passed our check. Against 9 measured levels in insulators, which are less surely assigned, HSE06 gave a value for 7, and was 0.54 eV off on average (8% of the insulator's calculated gap), mostly too low. That missed our marks, but beat predicting no change between like cases. Against 36 measured valence offsets at insulators, HSE06 was 0.73 eV off on average (36% of their size), mostly too low. That missed our marks, but beat predicting no change between like cases. HSE06's isotropic hyperfine couplings were a median of 22% from 9 measured ones. That missed our marks, but beat predicting no change between like cases. On Al₂O₃ on 4H-SiC(0001): The disorder of so small a cell leaves a built-in field of about 0.9 V/nm in the film, in HSE06, which shifts its levels with depth."], "members": [{"member": "in charge 0, 5.2 Å into the amorphous Al₂O₃ from interface 2, the C face, (000-1), of 4H-SiC under Al₂O₃; in charge −2, 2.3 Å into the amorphous Al₂O₃ from interface 2, the C face, (000-1), of 4H-SiC under Al₂O₃ (started beside O250)", "note": "In HSE06's charge 0 the added atom has pushed one of the stack's own over 2 Å away. The place given is the added atom's, and the trap may lie several Å from it. ", "HSE06": 0.24, "HISS": 0.52, "TASK": -0.48, "r²SCAN": -0.26}, {"member": "in charge 0, 0.5 Å into the amorphous Al₂O₃ from interface 2, the C face, (000-1), of 4H-SiC under Al₂O₃; in charge −2, 4.6 Å into the amorphous Al₂O₃ from interface 2, the C face, (000-1), of 4H-SiC under Al₂O₃ (started beside O178)", "note": "In HSE06 these atoms have left their sites in the clean stack, by up to 1.8 Å: in charge 0, O178; in charge −2, O282. The energies and levels of such a charge include that rearrangement. In HSE06's charge 0 and −2 the added atom has displaced one of the stack's own, which leaves O178 or O282 as the interstitial. A cell of twice the area moves HSE06's energy of charge 0 by +0.19 eV, so the values aren't converged to better than that. ", "HSE06": 1.23, "HISS": 1.62, "TASK": 0.51, "r²SCAN": 0.7}, {"member": "in charge 0, 0.4 Å into the amorphous Al₂O₃ from interface 2, the C face, (000-1), of 4H-SiC under Al₂O₃; in charge −2, 0.4 Å into the amorphous Al₂O₃ from interface 2, the C face, (000-1), of 4H-SiC under Al₂O₃ (started beside O166)", "note": "In HSE06's charge −1 and −2 the stack has rebonded well beyond the defect, and an atom over 5 Å away has moved by over 1 Å. Its energy and levels include that rearrangement. In HSE06's charge −1 and −2 one of the interface's own C–O bonds has broken (C2–O167), which takes up to two electrons. A level that breaks it may be the stack's own, and not the defect's. In a cell of twice the area, charge −1 and −2 relaxed to other bonds, which is part of its change there. ", "HSE06": 1.09, "HISS": 1.46, "TASK": 0.59, "r²SCAN": 0.6}, {"member": "in charge 0, 0.4 Å into the amorphous Al₂O₃ from interface 2, the C face, (000-1), of 4H-SiC under Al₂O₃; in charge −2, 0.4 Å into the amorphous Al₂O₃ from interface 2, the C face, (000-1), of 4H-SiC under Al₂O₃ (started beside C7)", "note": "In HSE06 these two charges are never the lowest together. In HSE06 these atoms have left their sites in the clean stack, by up to 2.1 Å: in charge +2 and +1, C7; in charge −2, O282. The energies and levels of such a charge include that rearrangement. In HSE06's charge +2, +1 and −2 the added atom has pushed one of the stack's own over 2 Å away. The place given is the added atom's, and the trap may lie several Å from it.", "HSE06": 0.79, "HISS": 1.15, "TASK": 0.08, "r²SCAN": 0.29}], "agreement": {"margin": 0.05, "HISS against HSE06": {"on_each_member's_sign": {"agree": 4, "disagree": 0}, "on_each_pair's_order": {"agree": 6, "disagree": 0}, "mean_difference": 0.35, "mean_absolute_difference_as_percent_of_the_mean_size": 41.8, "mean_absolute_difference_in_changes_between_members_as_percent_of_their_mean_size": 10.4}, "TASK against HSE06": {"on_each_member's_sign": {"agree": 3, "disagree": 1}, "on_each_pair's_order": {"agree": 5, "disagree": 1}, "mean_difference": -0.663, "mean_absolute_difference_as_percent_of_the_mean_size": 79.1, "mean_absolute_difference_in_changes_between_members_as_percent_of_their_mean_size": 20.5}, "r²SCAN against HSE06": {"on_each_member's_sign": {"agree": 3, "disagree": 1}, "on_each_pair's_order": {"agree": 6, "disagree": 0}, "mean_difference": -0.505, "mean_absolute_difference_as_percent_of_the_mean_size": 60.3, "mean_absolute_difference_in_changes_between_members_as_percent_of_their_mean_size": 3.7}}}, {"quantity": "the level −1/−2, in eV over the valence edge of 4H-SiC", "methods_and_checks": ["Plane-wave PAW DFT, with waves that fade out about a cutoff of 510 eV and end at 561, the one k-point (¼, ¼, ¼) and 0.01 eV of Gaussian smearing. The meta-GGA r²SCAN and the screened hybrid HSE06 each relaxed all the atoms, at a fixed lattice. Each cell is a periodic stack of 200 to 350 atoms or so, and a charge's images are corrected for in a model of layered dielectrics. Each charge has the lowest form that a search found near that site with the charge kept at the defect. Where a level lies outside the stack's gap, one of its charges is only metastable, and may lie several eV over a form that gives its carrier to the bands. A layer's band edges are calculated apart, in the same functional on a k-mesh, and lined up by the potential at its inner atoms. They are the bulk material's, and lack a thin layer's confinement, though a monolayer's are those of the lone sheet. A crystal's have r²SCAN's shift from spin–orbit coupling, which nothing else has, and a glass's lie in the tails of its bands. Against 10 measured levels of dangling bonds at Si and SiC under SiO₂, HSE06 was 0.58 eV off on average (28% of the gap). That failed our check, as it did no better between like cases than predicting no change. On Si its +1/0 levels were on average 0.31 eV too low (28%), and its 0/−1 levels 0.13 eV too high (12%). On SiC those of a C adatom over a second-layer C, which may not be the measured centre, were 2.01 eV too high (62%). On the hollow site, which was tried afterwards, its +1/0 level was 0.43 eV too low (13%), and its 0/−1 level 0.92 eV too high (28%). Against 46 measured levels of main-group defects in bulk crystals, placed in the middle of such stacks' channels, HSE06 gave a value for 43, and was 0.13 eV off on average (7% of the gap). That missed our marks, but beat predicting no change between like cases. Against 24 measured levels of transition metals placed likewise, HSE06 was 0.18 eV off on average (13% of the gap). That passed our check. Against 9 measured levels in insulators, which are less surely assigned, HSE06 gave a value for 7, and was 0.54 eV off on average (8% of the insulator's calculated gap), mostly too low. That missed our marks, but beat predicting no change between like cases. Against 36 measured valence offsets at insulators, HSE06 was 0.73 eV off on average (36% of their size), mostly too low. That missed our marks, but beat predicting no change between like cases. HSE06's isotropic hyperfine couplings were a median of 22% from 9 measured ones. That missed our marks, but beat predicting no change between like cases. On Al₂O₃ on 4H-SiC(0001): The disorder of so small a cell leaves a built-in field of about 0.9 V/nm in the film, in HSE06, which shifts its levels with depth."], "members": [{"member": "in charge −1, 4.4 Å into the amorphous Al₂O₃ from interface 2, the C face, (000-1), of 4H-SiC under Al₂O₃; in charge −2, 2.3 Å into the amorphous Al₂O₃ from interface 2, the C face, (000-1), of 4H-SiC under Al₂O₃ (started beside O250)", "note": "In HSE06 these two charges are never the lowest together. In HSE06's charge 0 the added atom has pushed one of the stack's own over 2 Å away. The place given is the added atom's, and the trap may lie several Å from it. "}, {"member": "in charge −1, 0.4 Å into the amorphous Al₂O₃ from interface 2, the C face, (000-1), of 4H-SiC under Al₂O₃; in charge −2, 0.4 Å into the amorphous Al₂O₃ from interface 2, the C face, (000-1), of 4H-SiC under Al₂O₃ (started beside O166)", "note": "In HSE06 these two charges are never the lowest together. In HSE06's charge −1 and −2 the stack has rebonded well beyond the defect, and an atom over 5 Å away has moved by over 1 Å. Its energy and levels include that rearrangement. In HSE06's charge −1 and −2 one of the interface's own C–O bonds has broken (C2–O167), which takes up to two electrons. A level that breaks it may be the stack's own, and not the defect's. In a cell of twice the area, charge −1 and −2 relaxed to other bonds, which is part of its change there. ", "HISS": 0.46, "TASK": 0.31, "r²SCAN": 0.31}]}, {"quantity": "the level +1/0, in eV over the valence edge of 4H-SiC", "methods_and_checks": ["Plane-wave PAW DFT, with waves that fade out about a cutoff of 510 eV and end at 561, the one k-point (¼, ¼, ¼) and 0.01 eV of Gaussian smearing. The meta-GGA r²SCAN and the screened hybrid HSE06 each relaxed all the atoms, at a fixed lattice. Each cell is a periodic stack of 200 to 350 atoms or so, and a charge's images are corrected for in a model of layered dielectrics. Each charge has the lowest form that a search found near that site with the charge kept at the defect. Where a level lies outside the stack's gap, one of its charges is only metastable, and may lie several eV over a form that gives its carrier to the bands. A layer's band edges are calculated apart, in the same functional on a k-mesh, and lined up by the potential at its inner atoms. They are the bulk material's, and lack a thin layer's confinement, though a monolayer's are those of the lone sheet. A crystal's have r²SCAN's shift from spin–orbit coupling, which nothing else has, and a glass's lie in the tails of its bands. Against 10 measured levels of dangling bonds at Si and SiC under SiO₂, HSE06 was 0.58 eV off on average (28% of the gap). That failed our check, as it did no better between like cases than predicting no change. On Si its +1/0 levels were on average 0.31 eV too low (28%), and its 0/−1 levels 0.13 eV too high (12%). On SiC those of a C adatom over a second-layer C, which may not be the measured centre, were 2.01 eV too high (62%). On the hollow site, which was tried afterwards, its +1/0 level was 0.43 eV too low (13%), and its 0/−1 level 0.92 eV too high (28%). Against 46 measured levels of main-group defects in bulk crystals, placed in the middle of such stacks' channels, HSE06 gave a value for 43, and was 0.13 eV off on average (7% of the gap). That missed our marks, but beat predicting no change between like cases. Against 24 measured levels of transition metals placed likewise, HSE06 was 0.18 eV off on average (13% of the gap). That passed our check. Against 9 measured levels in insulators, which are less surely assigned, HSE06 gave a value for 7, and was 0.54 eV off on average (8% of the insulator's calculated gap), mostly too low. That missed our marks, but beat predicting no change between like cases. Against 36 measured valence offsets at insulators, HSE06 was 0.73 eV off on average (36% of their size), mostly too low. That missed our marks, but beat predicting no change between like cases. HSE06's isotropic hyperfine couplings were a median of 22% from 9 measured ones. That missed our marks, but beat predicting no change between like cases. On Al₂O₃ on 4H-SiC(0001): The disorder of so small a cell leaves a built-in field of about 0.9 V/nm in the film, in HSE06, which shifts its levels with depth."], "members": [{"member": "in charge +1, 0.3 Å into the amorphous Al₂O₃ from interface 2, the C face, (000-1), of 4H-SiC under Al₂O₃; in charge 0, 0.4 Å into the amorphous Al₂O₃ from interface 2, the C face, (000-1), of 4H-SiC under Al₂O₃ (started beside C38)", "HSE06": 0.08, "HISS": 0.13, "TASK": -0.07}, {"member": "in charge +1, 0.3 Å into the 4H-SiC from interface 2, the C face, (000-1), of 4H-SiC under Al₂O₃; in charge 0, 0.4 Å into the amorphous Al₂O₃ from interface 2, the C face, (000-1), of 4H-SiC under Al₂O₃ (started beside O166)", "note": "In HSE06 these two charges are never the lowest together. In HSE06's charge −1 and −2 the stack has rebonded well beyond the defect, and an atom over 5 Å away has moved by over 1 Å. Its energy and levels include that rearrangement. In HSE06's charge −1 and −2 one of the interface's own C–O bonds has broken (C2–O167), which takes up to two electrons. A level that breaks it may be the stack's own, and not the defect's. In a cell of twice the area, charge −1 and −2 relaxed to other bonds, which is part of its change there. "}, {"member": "in charge +1, 1.2 Å into the 4H-SiC from interface 2, the C face, (000-1), of 4H-SiC under Al₂O₃; in charge 0, 0.4 Å into the amorphous Al₂O₃ from interface 2, the C face, (000-1), of 4H-SiC under Al₂O₃ (started beside C7)", "note": "In HSE06 these two charges are never the lowest together. In HSE06 these atoms have left their sites in the clean stack, by up to 2.1 Å: in charge +2 and +1, C7; in charge −2, O282. The energies and levels of such a charge include that rearrangement. In HSE06's charge +2, +1 and −2 the added atom has pushed one of the stack's own over 2 Å away. The place given is the added atom's, and the trap may lie several Å from it.", "HSE06": 1.37, "HISS": 1.63, "TASK": 1.12}, {"member": "in charge +1, 5.3 Å into the 4H-SiC from interface 2, the C face, (000-1), of 4H-SiC under Al₂O₃; in charge 0, 5.0 Å into the 4H-SiC from interface 2, the C face, (000-1), of 4H-SiC under Al₂O₃ (started beside C69)", "HSE06": 0.13, "HISS": 0.52, "TASK": -0.22, "r²SCAN": -0.21}]}, {"quantity": "the formation energy of charge +1, in eV, with atoms exchanged with their elements and the Fermi level at the valence edge of 4H-SiC", "methods_and_checks": ["Plane-wave PAW DFT, with waves that fade out about a cutoff of 510 eV and end at 561, the one k-point (¼, ¼, ¼) and 0.01 eV of Gaussian smearing. The meta-GGA r²SCAN and the screened hybrid HSE06 each relaxed all the atoms, at a fixed lattice. Each cell is a periodic stack of 200 to 350 atoms or so, and a charge's images are corrected for in a model of layered dielectrics. Each charge has the lowest form that a search found near that site with the charge kept at the defect. Where a level lies outside the stack's gap, one of its charges is only metastable, and may lie several eV over a form that gives its carrier to the bands. A layer's band edges are calculated apart, in the same functional on a k-mesh, and lined up by the potential at its inner atoms. They are the bulk material's, and lack a thin layer's confinement, though a monolayer's are those of the lone sheet. A crystal's have r²SCAN's shift from spin–orbit coupling, which nothing else has, and a glass's lie in the tails of its bands. Against 10 measured levels of dangling bonds at Si and SiC under SiO₂, HSE06 was 0.58 eV off on average (28% of the gap). That failed our check, as it did no better between like cases than predicting no change. On Si its +1/0 levels were on average 0.31 eV too low (28%), and its 0/−1 levels 0.13 eV too high (12%). On SiC those of a C adatom over a second-layer C, which may not be the measured centre, were 2.01 eV too high (62%). On the hollow site, which was tried afterwards, its +1/0 level was 0.43 eV too low (13%), and its 0/−1 level 0.92 eV too high (28%). Against 46 measured levels of main-group defects in bulk crystals, placed in the middle of such stacks' channels, HSE06 gave a value for 43, and was 0.13 eV off on average (7% of the gap). That missed our marks, but beat predicting no change between like cases. Against 24 measured levels of transition metals placed likewise, HSE06 was 0.18 eV off on average (13% of the gap). That passed our check. Against 9 measured levels in insulators, which are less surely assigned, HSE06 gave a value for 7, and was 0.54 eV off on average (8% of the insulator's calculated gap), mostly too low. That missed our marks, but beat predicting no change between like cases. Against 36 measured valence offsets at insulators, HSE06 was 0.73 eV off on average (36% of their size), mostly too low. That missed our marks, but beat predicting no change between like cases. HSE06's isotropic hyperfine couplings were a median of 22% from 9 measured ones. That missed our marks, but beat predicting no change between like cases. On Al₂O₃ on 4H-SiC(0001): The disorder of so small a cell leaves a built-in field of about 0.9 V/nm in the film, in HSE06, which shifts its levels with depth."], "members": [{"member": "0.3 Å into the amorphous Al₂O₃ from interface 2, the C face, (000-1), of 4H-SiC under Al₂O₃ (started beside C38)", "HSE06": -1.43, "HISS": -1.77}, {"member": "0.3 Å into the 4H-SiC from interface 2, the C face, (000-1), of 4H-SiC under Al₂O₃ (started beside O166)", "note": "In HSE06's charge −1 and −2 the stack has rebonded well beyond the defect, and an atom over 5 Å away has moved by over 1 Å. Its energy and levels include that rearrangement. In HSE06's charge −1 and −2 one of the interface's own C–O bonds has broken (C2–O167), which takes up to two electrons. A level that breaks it may be the stack's own, and not the defect's. In a cell of twice the area, charge −1 and −2 relaxed to other bonds, which is part of its change there. ", "HSE06": -1.65, "HISS": -2.02, "r²SCAN": -1.45}, {"member": "1.2 Å into the 4H-SiC from interface 2, the C face, (000-1), of 4H-SiC under Al₂O₃ (started beside C7)", "note": "In HSE06 these atoms have left their sites in the clean stack, by up to 2.1 Å: in charge +2 and +1, C7; in charge −2, O282. The energies and levels of such a charge include that rearrangement. In HSE06's charge +2, +1 and −2 the added atom has pushed one of the stack's own over 2 Å away. The place given is the added atom's, and the trap may lie several Å from it.", "HSE06": -2.71, "HISS": -3.27, "r²SCAN": -2.43}, {"member": "5.3 Å into the 4H-SiC from interface 2, the C face, (000-1), of 4H-SiC under Al₂O₃ (started beside C69)", "HISS": 0.01, "r²SCAN": 0.81}]}, {"quantity": "the level +2/+1, in eV over the valence edge of 4H-SiC", "methods_and_checks": ["Plane-wave PAW DFT, with waves that fade out about a cutoff of 510 eV and end at 561, the one k-point (¼, ¼, ¼) and 0.01 eV of Gaussian smearing. The meta-GGA r²SCAN and the screened hybrid HSE06 each relaxed all the atoms, at a fixed lattice. Each cell is a periodic stack of 200 to 350 atoms or so, and a charge's images are corrected for in a model of layered dielectrics. Each charge has the lowest form that a search found near that site with the charge kept at the defect. Where a level lies outside the stack's gap, one of its charges is only metastable, and may lie several eV over a form that gives its carrier to the bands. A layer's band edges are calculated apart, in the same functional on a k-mesh, and lined up by the potential at its inner atoms. They are the bulk material's, and lack a thin layer's confinement, though a monolayer's are those of the lone sheet. A crystal's have r²SCAN's shift from spin–orbit coupling, which nothing else has, and a glass's lie in the tails of its bands. Against 10 measured levels of dangling bonds at Si and SiC under SiO₂, HSE06 was 0.58 eV off on average (28% of the gap). That failed our check, as it did no better between like cases than predicting no change. On Si its +1/0 levels were on average 0.31 eV too low (28%), and its 0/−1 levels 0.13 eV too high (12%). On SiC those of a C adatom over a second-layer C, which may not be the measured centre, were 2.01 eV too high (62%). On the hollow site, which was tried afterwards, its +1/0 level was 0.43 eV too low (13%), and its 0/−1 level 0.92 eV too high (28%). Against 46 measured levels of main-group defects in bulk crystals, placed in the middle of such stacks' channels, HSE06 gave a value for 43, and was 0.13 eV off on average (7% of the gap). That missed our marks, but beat predicting no change between like cases. Against 24 measured levels of transition metals placed likewise, HSE06 was 0.18 eV off on average (13% of the gap). That passed our check. Against 9 measured levels in insulators, which are less surely assigned, HSE06 gave a value for 7, and was 0.54 eV off on average (8% of the insulator's calculated gap), mostly too low. That missed our marks, but beat predicting no change between like cases. Against 36 measured valence offsets at insulators, HSE06 was 0.73 eV off on average (36% of their size), mostly too low. That missed our marks, but beat predicting no change between like cases. HSE06's isotropic hyperfine couplings were a median of 22% from 9 measured ones. That missed our marks, but beat predicting no change between like cases. On Al₂O₃ on 4H-SiC(0001): The disorder of so small a cell leaves a built-in field of about 0.9 V/nm in the film, in HSE06, which shifts its levels with depth."], "members": [{"member": "in charge +2, 0.9 Å into the 4H-SiC from interface 2, the C face, (000-1), of 4H-SiC under Al₂O₃; in charge +1, 0.3 Å into the 4H-SiC from interface 2, the C face, (000-1), of 4H-SiC under Al₂O₃ (started beside O166)", "note": "In HSE06 these two charges are never the lowest together. In HSE06's charge −1 and −2 the stack has rebonded well beyond the defect, and an atom over 5 Å away has moved by over 1 Å. Its energy and levels include that rearrangement. In HSE06's charge −1 and −2 one of the interface's own C–O bonds has broken (C2–O167), which takes up to two electrons. A level that breaks it may be the stack's own, and not the defect's. In a cell of twice the area, charge −1 and −2 relaxed to other bonds, which is part of its change there. ", "HSE06": 0.84, "HISS": 1.17, "TASK": 0.31, "r²SCAN": 0.27}, {"member": "in charge +2, 1.2 Å into the 4H-SiC from interface 2, the C face, (000-1), of 4H-SiC under Al₂O₃; in charge +1, 1.2 Å into the 4H-SiC from interface 2, the C face, (000-1), of 4H-SiC under Al₂O₃ (started beside C7)", "note": "In HSE06 these two charges are never the lowest together. In HSE06 these atoms have left their sites in the clean stack, by up to 2.1 Å: in charge +2 and +1, C7; in charge −2, O282. The energies and levels of such a charge include that rearrangement. In HSE06's charge +2, +1 and −2 the added atom has pushed one of the stack's own over 2 Å away. The place given is the added atom's, and the trap may lie several Å from it.", "HSE06": 2.03, "HISS": 2.24, "TASK": 1.77, "r²SCAN": 1.6}, {"member": "in charge +2, 5.4 Å into the 4H-SiC from interface 2, the C face, (000-1), of 4H-SiC under Al₂O₃; in charge +1, 5.3 Å into the 4H-SiC from interface 2, the C face, (000-1), of 4H-SiC under Al₂O₃ (started beside C69)", "HSE06": -0.21, "HISS": -0.14, "TASK": -0.49, "r²SCAN": -0.52}], "agreement": {"margin": 0.05, "HISS against HSE06": {"on_each_member's_sign": {"agree": 3, "disagree": 0}, "on_each_pair's_order": {"agree": 3, "disagree": 0}, "mean_difference": 0.203, "mean_absolute_difference_as_percent_of_the_mean_size": 19.8, "mean_absolute_difference_in_changes_between_members_as_percent_of_their_mean_size": 11.6}, "TASK against HSE06": {"on_each_member's_sign": {"agree": 3, "disagree": 0}, "on_each_pair's_order": {"agree": 3, "disagree": 0}, "mean_difference": -0.357, "mean_absolute_difference_as_percent_of_the_mean_size": 34.7, "mean_absolute_difference_in_changes_between_members_as_percent_of_their_mean_size": 12.1}, "r²SCAN against HSE06": {"on_each_member's_sign": {"agree": 3, "disagree": 0}, "on_each_pair's_order": {"agree": 3, "disagree": 0}, "mean_difference": -0.437, "mean_absolute_difference_as_percent_of_the_mean_size": 42.5, "mean_absolute_difference_in_changes_between_members_as_percent_of_their_mean_size": 11.6}}}, {"quantity": "the formation energy of charge +2, in eV, with atoms exchanged with their elements and the Fermi level at the valence edge of 4H-SiC", "methods_and_checks": ["Plane-wave PAW DFT, with waves that fade out about a cutoff of 510 eV and end at 561, the one k-point (¼, ¼, ¼) and 0.01 eV of Gaussian smearing. The meta-GGA r²SCAN and the screened hybrid HSE06 each relaxed all the atoms, at a fixed lattice. Each cell is a periodic stack of 200 to 350 atoms or so, and a charge's images are corrected for in a model of layered dielectrics. Each charge has the lowest form that a search found near that site with the charge kept at the defect. Where a level lies outside the stack's gap, one of its charges is only metastable, and may lie several eV over a form that gives its carrier to the bands. A layer's band edges are calculated apart, in the same functional on a k-mesh, and lined up by the potential at its inner atoms. They are the bulk material's, and lack a thin layer's confinement, though a monolayer's are those of the lone sheet. A crystal's have r²SCAN's shift from spin–orbit coupling, which nothing else has, and a glass's lie in the tails of its bands. Against 10 measured levels of dangling bonds at Si and SiC under SiO₂, HSE06 was 0.58 eV off on average (28% of the gap). That failed our check, as it did no better between like cases than predicting no change. On Si its +1/0 levels were on average 0.31 eV too low (28%), and its 0/−1 levels 0.13 eV too high (12%). On SiC those of a C adatom over a second-layer C, which may not be the measured centre, were 2.01 eV too high (62%). On the hollow site, which was tried afterwards, its +1/0 level was 0.43 eV too low (13%), and its 0/−1 level 0.92 eV too high (28%). Against 46 measured levels of main-group defects in bulk crystals, placed in the middle of such stacks' channels, HSE06 gave a value for 43, and was 0.13 eV off on average (7% of the gap). That missed our marks, but beat predicting no change between like cases. Against 24 measured levels of transition metals placed likewise, HSE06 was 0.18 eV off on average (13% of the gap). That passed our check. Against 9 measured levels in insulators, which are less surely assigned, HSE06 gave a value for 7, and was 0.54 eV off on average (8% of the insulator's calculated gap), mostly too low. That missed our marks, but beat predicting no change between like cases. Against 36 measured valence offsets at insulators, HSE06 was 0.73 eV off on average (36% of their size), mostly too low. That missed our marks, but beat predicting no change between like cases. HSE06's isotropic hyperfine couplings were a median of 22% from 9 measured ones. That missed our marks, but beat predicting no change between like cases. On Al₂O₃ on 4H-SiC(0001): The disorder of so small a cell leaves a built-in field of about 0.9 V/nm in the film, in HSE06, which shifts its levels with depth."], "members": [{"member": "0.9 Å into the 4H-SiC from interface 2, the C face, (000-1), of 4H-SiC under Al₂O₃ (started beside O166)", "note": "In HSE06's charge −1 and −2 the stack has rebonded well beyond the defect, and an atom over 5 Å away has moved by over 1 Å. Its energy and levels include that rearrangement. In HSE06's charge −1 and −2 one of the interface's own C–O bonds has broken (C2–O167), which takes up to two electrons. A level that breaks it may be the stack's own, and not the defect's. In a cell of twice the area, charge −1 and −2 relaxed to other bonds, which is part of its change there. ", "HSE06": -2.49, "HISS": -3.19, "r²SCAN": -1.72}, {"member": "1.2 Å into the 4H-SiC from interface 2, the C face, (000-1), of 4H-SiC under Al₂O₃ (started beside C7)", "note": "In HSE06 these atoms have left their sites in the clean stack, by up to 2.1 Å: in charge +2 and +1, C7; in charge −2, O282. The energies and levels of such a charge include that rearrangement. In HSE06's charge +2, +1 and −2 the added atom has pushed one of the stack's own over 2 Å away. The place given is the added atom's, and the trap may lie several Å from it.", "HSE06": -4.74, "HISS": -5.51, "r²SCAN": -4.03}, {"member": "5.4 Å into the 4H-SiC from interface 2, the C face, (000-1), of 4H-SiC under Al₂O₃ (started beside C69)", "HSE06": 0.77, "HISS": 0.15, "r²SCAN": 1.33}], "agreement": {"margin": 0.05, "all methods": {"on_each_member's_sign": {"agree": 3, "disagree": 0}, "on_each_pair's_order": {"agree": 3, "disagree": 0}}, "HISS against HSE06": {"on_each_member's_sign": {"agree": 3, "disagree": 0}, "on_each_pair's_order": {"agree": 3, "disagree": 0}, "mean_difference": -0.697, "mean_absolute_difference_as_percent_of_the_mean_size": 26.1, "mean_absolute_difference_in_changes_between_members_as_percent_of_their_mean_size": 2.7}, "r²SCAN against HSE06": {"on_each_member's_sign": {"agree": 3, "disagree": 0}, "on_each_pair's_order": {"agree": 3, "disagree": 0}, "mean_difference": 0.68, "mean_absolute_difference_as_percent_of_the_mean_size": 25.5, "mean_absolute_difference_in_changes_between_members_as_percent_of_their_mean_size": 3.8}}}]}